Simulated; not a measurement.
{"formula": "CaCu4Al8", "space_group": "I4/mmm", "property": "vacancy", "of": {"defect": "Al vacancy", "site": ["Al", "8j", 0.2794, 0.5, 0], "charge": 0}, "method": {"name": "r²SCAN supercell, relaxed in a fixed cell", "program": "dft", "known_error": "In 25 pure metals the vacancy's energy was 0.3 eV from the measured one on average and up to 1.1 eV off; no alloy or metallic compound was checked, and of magnetic compounds only two oxides, whose O vacancies were 0.3 and 0.9 eV too high."}, "notes": ["It is in a supercell of 52 atoms that repeats every 10.1 Å.", "In the compound the chemical potential of Al is at most its element's, and wherever it is lower, the vacancy costs less by as much.", "An element's sites are numbered in the order in which the structure lists them."], "values": {"formation_energy_with_its_atom_put_in_its_element_eV": 0.86, "the_same_with_no_atom_moved_eV": 1.01, "element_as": "fcc Al (space group Fm-3m)", "change_of_net_moment_muB": 0.0}, "structure": {"cell": {"a": 8.775, "c": 5.097}, "sites": [["Ca", "2a", 0, 0, 0], ["Cu", "8f", 0.25, 0.25, 0.25], ["Al", "8i", 0.3482, 0, 0], ["Al", "8j", 0.2794, 0.5, 0]], "relaxed_in": "r²SCAN", "starting_structure": "a calculated one from the Materials Project"}, "ground_state": {"method": "r²SCAN", "program": "dft", "energy_above_hull_meV_per_atom": 0, "magnetic_order": "none"}, "notes_on_the_results": {"notes": ["Of the sites that DFT relaxed, the cheapest is Al2.", "Relaxing moves the nearest atoms: 4 Cu by 0.02 Å outwards; 6 Al by 0.11 Å inwards.", "A learned potential (PET-OMat) gave DFT its first guesses, and found no other low minimum by pushing the atoms around this vacancy. Also relaxed: Al1, 0.14 eV higher (its largest move is Al's 0.11 Å)."]}, "run_times": {"this_property": ["The learned potential PET-OMat, relaxations of a supercell with a vacancy (51 atoms, 2 defect positions): 31 s on 16 vCPUs (Intel Xeon).", "r²SCAN relaxation in a fixed cell, 3 runs (3×3×3 k-mesh, 4 steps): from 72 s (51 atoms) to 82 s (52 atoms) on 4 vCPUs (Intel Xeon 6975P-C), summing to 3.9 min.", "r²SCAN single point, 10 runs: from 9 s (13 atoms, 108 k-points) to 4.8 min (51 atoms, 192 k-points) on 4 vCPUs, summing to 23 min.", "Together these used 1.9 vCPU-hours.", "Its runs, timed or not, include those on the perfect crystal, but not any shared ones behind its element's energy."]}}